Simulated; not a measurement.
{"formula": "Mn2InCr3Se8", "space_group": "R-3m", "property": "lattice thermal conductivity", "of": {"temperature_K": 300}, "method": {"name": "the phonons' Boltzmann equation with three-phonon, four-phonon and isotope scattering but none by spins, and wave-like tunnelling between branches, on forces from r²SCAN", "program": "The DFT code, phono3py 4.13 and FourPhonon 1.3, with our own scripts for the force constants", "known_error": "In our test of r²SCAN near 300 K on 44 crystals that are bonded in three dimensions, it lay typically 13% above single crystals' measured values and 50% above polycrystals', and one in ten was off by a factor of 2. None of those was a metal or a magnet, or held hydrogen."}, "notes": ["The crystal is taken as perfectly ordered, and any mixing of its elements on one kind of site, as in a solid solution, would usually lower the conductivity, and greatly if their masses differ widely.", "The conductivity is a mean over directions, for the perfect lattice as it is at 0 K, whether or not that survives to this temperature.", "The force constants were fitted to the forces in 86 randomly displaced supercells, with Born charges found by perturbation theory with PBEsol+U, on the crystal as relaxed in that, with a U of 2.8 eV on Cr and 3.9 eV on Mn.", "The forces are those of the ferromagnetic state that was calculated, at 0 K. Heat that the spins carry is left out, and so is their scattering of phonons. That scattering would lower the lattice's part, above all where the spins are disordered. In our test at 300 K, MnF₂, MnO and MnTe, and NiO and Fe₂O₃ with a U, came out at 0.7 to 1.4 times their measured conductivities, but Cr₂O₃ at 3.4 times.", "The strongest bonds set the cubic forces' share, which says little of a loosely held atom.", "The carriers' medians are weighted by the heat that each mode carries, and that of the free path needn't be the product of the other two. These medians follow whichever modes still carry the heat, so more scattering can raise them.", "Branches are counted from the lowest at each wavevector.", "The phonons' mesh has 729 wavevectors, and a listed mode's share of the heat is that of all its equivalent wavevectors together. The modes nearest Γ also stand for the longer waves that the mesh misses, so their shares, and those of the lowest frequencies, depend on the mesh.", "Tunnelling between branches is in the conductivity, and is left out of the shares of the heat and of the medians.", "An element's sites are numbered in the order in which the structure lists them.", "The heat capacity and the diffusivity too are the vibrations' alone.", "Wavevectors q are in the reciprocal axes of the conventional cell.", "The remaining notes are on the crystal's structure and ground state.", "r²SCAN can choose the wrong magnetic order, or give one to a crystal that really has none."], "caution": "The crystal's structure or ground state is in some doubt; see the notes after the results.", "values": {"conductivity_W_per_m_K": 6.7, "conductivity_by_axis_W_per_m_K": {"a": 6.7, "b": 6.7, "c": 6.7}, "isotopically_pure_conductivity_W_per_m_K": 6.8, "conductivity_in_100_nm_grains_W_per_m_K": 3.3, "frequency_below_which_heat_is_carried_in_100_nm_grains_cm-1": {"50%": 54, "90%": 135}, "percent_of_heat_by_the_lowest_three_branches_in_100_nm_grains": 60, "lattice_thermal_diffusivity_mm2_per_s": 3.9, "isochoric_heat_capacity_MJ_per_m3_K": 1.73, "heat_carriers": {"median_free_path_nm": 120, "median_speed_km_per_s": 2.2, "median_lifetime_ps": 44, "percent_of_heat_capacity_that_carries_half_the_heat": 0.61}, "frequency_below_which_heat_is_carried_cm-1": {"50%": 37, "90%": 104}, "percent_of_heat_by_frequency_cm-1": {"0 to 20": 14, "20 to 40": 42, "40 to 60": 21, "60 to 80": 7, "80 to 100": 6, "100 to 120": 4, "120 to 140": 2, "over 140": 5}, "percent_of_heat_by_branch": {"1": 22, "2": 32, "3": 25, "4": 3, "5": 2, "6": 1, "7 to 42": 15}, "modes_that_carry_the_most_heat": [{"branch": 3, "at": "q = (1/9, 0, 0)", "equivalent_wavevectors": 6, "frequency_cm-1": 25, "speed_km_per_s": 4.5, "lifetime_ps": 140, "percent_of_heat": 7.6}, {"branch": 2, "at": "q = (1/9, 0, 0)", "equivalent_wavevectors": 6, "frequency_cm-1": 13, "speed_km_per_s": 2.4, "lifetime_ps": 270, "percent_of_heat": 4.4}, {"branch": 2, "at": "q = (1/9, 0, 1/3)", "equivalent_wavevectors": 6, "frequency_cm-1": 20, "speed_km_per_s": 2.5, "lifetime_ps": 200, "percent_of_heat": 3.3}, {"branch": 1, "at": "q = (0, 1/9, 1/3)", "equivalent_wavevectors": 6, "frequency_cm-1": 20, "speed_km_per_s": 2.5, "lifetime_ps": 200, "percent_of_heat": 3.1}, {"branch": 1, "at": "q = (1/9, 0, 0)", "equivalent_wavevectors": 6, "frequency_cm-1": 12, "speed_km_per_s": 2.2, "lifetime_ps": 210, "percent_of_heat": 2.8}, {"branch": 3, "at": "q = (1/9, 0, 1/3)", "equivalent_wavevectors": 6, "frequency_cm-1": 37, "speed_km_per_s": 4.4, "lifetime_ps": 54, "percent_of_heat": 2.7}, {"branch": 2, "at": "q = (0, 1/9, 1/3)", "equivalent_wavevectors": 6, "frequency_cm-1": 20, "speed_km_per_s": 2.4, "lifetime_ps": 160, "percent_of_heat": 2.5}, {"branch": 3, "at": "q = (0, 1/9, 1/3)", "equivalent_wavevectors": 6, "frequency_cm-1": 35, "speed_km_per_s": 4.2, "lifetime_ps": 51, "percent_of_heat": 2.4}], "heat_capacity_weighted_anharmonic_linewidth_percent_of_frequency": 0.89, "cubic_forces_at_classical_thermal_displacements_percent_of_harmonic": 19, "four_phonon_percent_of_heat_carrying_phonons_scattering": 5, "tunnelling_percent_of_conductivity": 2}, "structure": {"cell": {"a": 7.613, "c": 18.903}, "sites": [["Mn", "6c", 0, 0, 0.3738], ["In", "3a", 0, 0, 0], ["Cr", "9d", 0.5, 0, 0.5], ["Se", "6c", 0, 0, 0.239], ["Se", "18h", 0.1578, 0.8422, 0.0922]], "relaxed_in": "r²SCAN", "starting_structure": "a calculated one, made by putting other elements into a structure from the Materials Project or the Crystallography Open Database and relaxing it with the learned potential PET-OMat"}, "ground_state": {"method": "r²SCAN", "program": "dft", "energy_above_hull_meV_per_atom": 19, "magnetic_order": "ferromagnetic"}, "notes_on_the_results": {"notes": ["The conductivity would be 6% higher without four-phonon scattering, and unchanged in the relaxation-time approximation.", "Our own correction for the longest sound waves, which phono3py's mesh samples poorly, gives 14% of the conductivity.", "The grains' walls are taken to scatter every phonon. The conductivity in grains includes 0.16 W/(m K) of tunnelling, which was calculated again with the walls' scattering added to the modes' widths.", "By the fitted force constants, the lowest optical mode at Γ is 67 cm⁻¹, with 47% of its kinetic energy on In, 43% on Se (27% on Se2 and 16% on Se1) and 11% on Cr; and the lowest mode of the waves that double the cell, at q = (1/2, 0, 1/2), is 42 cm⁻¹, moving the atoms mostly perpendicular to c, with 50% of its kinetic energy on Se (45% on Se2) and 36% on In. A mode can be low because its atoms are heavy, so these shares needn't show which atom is held most loosely.", "A separate calculation of its harmonic spectrum, by frozen waves, found no imaginary mode at its own wavevectors.", "The remaining notes are on the crystal's structure and ground state.", "The gap depends on the magnetic order: on the k-points of the final runs in r²SCAN, an order with opposed spins at +2.7 meV per Mn or Cr atom has a gap about 0.5 eV wider than the given order's.", "Without a U, the gap in r²SCAN of a compound with moments on an open d shell can be several times too narrow."]}, "run_times": {"this_property": ["Drawing of randomly displaced supercells: 1 s on 4 vCPUs (AMD EPYC).", "r²SCAN single point, 90 runs (spin-polarised): from 66 s (42 atoms, 24 k-points) to 3.5 min (70 atoms, 40 k-points) on 16 vCPUs, summing to 2.7 h.", "PBEsol+U single point, 14 runs (14 atoms, spin-polarised): from 5 s (16 k-points, light settings) to 23 s (3×3×3 k-mesh) on 4 vCPUs, summing to 2.8 min.", "PBEsol+U search for the lowest filling of the orbitals, 2 runs (14 atoms, 2×2×2 k-mesh, spin-polarised, light settings): 13 s each on 4 vCPUs.", "PBEsol+U relaxation (14 atoms, 4×4×4 k-mesh, spin-polarised, 5 steps): 24 s on 4 vCPUs (Intel Xeon 6975P-C).", "PBEsol+U single point with band energies, 3 runs (14 atoms, 5×5×5 k-mesh, spin-polarised): from 25 s (bands at 33 k-points) to 60 s (bands at 61 k-points) on 4 vCPUs, summing to 2.1 min.", "PBEsol+U DFPT permittivity and Born charges with their ground state (14 atoms, 5×5×5 k-mesh, 7×7×7 k-mesh for the density and further k-points of its own for the field's response, spin-polarised): 2.2 min on 32 vCPUs (AMD EPYC).", "phono3py and FourPhonon, phonon Boltzmann transport with three-phonon scattering and randomly sampled four-phonon processes, after a fit of force constants to given forces (14 atoms, 729 three-phonon q-points): 13 min on 16 vCPUs (AMD EPYC).", "Together these used 47 vCPU-hours."]}}